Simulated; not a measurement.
{"formula": "Cu3AsSeS3", "space_group": "Cm", "property": "surface energy and work function", "of": {"face": "(0 0 1)", "terminations": ["SeS, with 2 Cu at 1.39 Å beneath it as cut", "CuAs, with 2 S at 1.31 Å beneath it as cut"]}, "method": {"name": "r²SCAN on a slab", "program": "dft", "known_error": "In our r²SCAN tests, work functions were 0.2 eV too low on average and up to 0.7 (37 faces of 16 crystals), and five elements' mean surface energies within 21% of measurement; compounds' are untested."}, "notes": ["The surface stress is rough: in our test on one face of a metal, it went from 0.8 to 1.9 N/m with the mesh and the thickness.", "The cut breaks 3.5 As–S (2.27 Å), 3.5 As–Se (2.40 Å), 3.5 Cu–S (2.29 Å) and 3.5 Cu–Se (2.43 Å) bonds per nm², for the two new faces together.", "The slab's two sides differ, so its energy and stress are their means, and any pair of numbers is in the order of the terminations.", "The slab is bare and stoichiometric. A learned potential (PET-OMat) chose its cut and starting positions, from which r²SCAN relaxed it, with its middle held. A reconstruction may have been missed, and no other thickness was tried.", "The remaining notes are on the crystal's structure and ground state.", "r²SCAN puts Cu's and Ag's filled d levels too high, so such a compound's gap is typically 0.6 to 1.1 eV too narrow, and can close."], "caution": "Some of these results are doubtful; see the notes after them.", "values": {"mean_surface_energy_J_per_m2": 0.57, "work_function_eV": [5.65, 4.62], "mean_tensile_surface_stress_averaged_over_directions_N_per_m": 1.1, "outer_atoms_move_out_from_slab_middle_A": [{"S": -0.2, "Se": -0.05}, {"Cu": -0.65, "As": 0.01}]}, "structure": {"cell": {"a": 7.575, "b": 7.509, "c": 6.509, "beta": 125.25}, "sites": [["Cu", "2a", 0, 0, 0], ["Cu", "4b", 0.0046, 0.2646, 0.5262], ["As", "2a", 0.4894, 0, 0.0105], ["Se", "2a", 0.8767, 0, 0.2711], ["S", "2a", 0.3696, 0, 0.26], ["S", "4b", 0.3698, 0.2468, 0.7586]], "relaxed_in": "r²SCAN", "starting_structure": "a calculated one from the Open Quantum Materials Database", "slab": {"atoms": 24, "thickness_A": 15.9, "surface_cell": {"a": 5.33, "b": 5.33, "gamma": 90.5}}}, "ground_state": {"method": "r²SCAN", "program": "dft", "energy_above_hull_meV_per_atom": 33, "magnetic_order": "none"}, "notes_on_the_results": {"notes": ["Relaxing forms new Se–S bonds of 2.25 Å.", "It moves Cu atoms by up to 1.0 Å, so the values are of a face that has rearranged, and may no longer end as it was cut.", "Another cut of this face gives 0.47 J/m², as the mean of its two sides.", "Another cut of this face gives 0.49 J/m², as the mean of its two sides."]}, "run_times": {"this_property": ["The learned potential PET-OMat, first guess at the structure, which DFT may not use (8 atoms): 9 s on 4 vCPUs (AMD EPYC).", "The learned potential PET-OMat, screening and relaxations of candidate slabs, 3 runs (at most 112 atoms): from 40 s (1 face) to 3.0 min (13 faces) on 16 vCPUs (Intel Xeon), summing to 4.5 min.", "r²SCAN relaxation in a fixed cell, 6 runs (cell with vacuum): from 48 s (24 atoms, 49 k-points, 5 steps) to 2.6 min (48 atoms, 25 k-points, 6 steps) on 16 vCPUs (AMD EPYC), summing to 11 min.", "r²SCAN single point, 11 runs: from 51 s (8 atoms, 1,540 k-points) to 3.5 min (24 atoms, 121 k-points, cell with vacuum) on 16 vCPUs (AMD EPYC), summing to 21 min.", "r²SCAN single point with band energies, 2 runs (cell with vacuum): 2.5 min (24 atoms, 121 k-points, bands at 38 k-points) and 4.7 min (48 atoms, 54 k-points, bands at 17 k-points) on 16 vCPUs (AMD EPYC).", "Together these used 12 vCPU-hours.", "These runs were for 6 cuts of its faces together."]}}